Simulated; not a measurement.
{"formula": "MgNiPt2", "space_group": "P4/mmm", "property": "electric field gradients and quadrupole couplings", "method": {"name": "r²SCAN", "program": "our DFT code", "known_error": "These runs use our DFT code's usual PAW data, as the ground state did."}, "notes": ["The gradients are for atoms at rest. Vzz is the tensor's principal value of largest size. A coupling is the size of eQVzz/h, for the isotope's tabulated quadrupole moment Q (Stone, IAEA, INDC(NDS)-0833, 2021).", "Spin–orbit coupling is left out, which can move the gradients at and beside Pt. In our tests it moved some heavy elements' by next to nothing, and Bi's in Bi₂Se₃ by over half.", "We haven't compared a gradient at Pt with measurement, so the known error doesn't cover it.", "The gradients are those of the magnetic state, whose order, uneven filling of the orbitals or slight distortion can give a site a gradient or an asymmetry that the structure's symmetry forbids. Where it makes a site's atoms differ, the largest is given. An NQR line leaves out the hyperfine field of that order, which would split it.", "The remaining notes are on the crystal's structure and ground state.", "r²SCAN can give a metal moments that are too large, or that the real one lacks, and can choose the wrong order."], "caution": "Some of these results are doubtful; see the notes after them.", "structure": {"cell": {"a": 4.316, "c": 3.017}, "sites": [["Mg", "1a", 0, 0, 0], ["Ni", "1c", 0.5, 0.5, 0], ["Pt", "2e", 0, 0.5, 0.5]], "relaxed_in": "r²SCAN", "starting_structure": "a calculated one from the Alexandria database"}, "values": {"sites": {"Mg": {"Vzz_1e21_V_per_m2": -0.04, "asymmetry": 0.0, "isotope": "25Mg", "quadrupole_coupling_size_MHz": 0.205, "highest_NQR_line_MHz": 0.061}, "Ni": {"Vzz_1e21_V_per_m2": 6.15, "asymmetry": 0.0, "isotope": "61Ni", "quadrupole_coupling_size_MHz": 24.1, "highest_NQR_line_MHz": 12.0}, "Pt": {"Vzz_1e21_V_per_m2": 7.17, "asymmetry": 0.9, "Vzz_axis": "at right angles to c"}}}, "ground_state": {"method": "r²SCAN", "program": "our DFT code", "energy_above_hull_meV_per_atom": 72, "magnetic_order": "antiferromagnetic"}, "repeats": [{"of": "a calculation of field gradients", "report": ["Electric field gradients at Pt, by VASP in r²SCAN, for the crystal at rest. Vzz is the tensor's principal value of largest size, in 10²¹ V/m², and η its asymmetry. Every atom is held where it was in our DFT code's calculation of the field gradients.", "Pt: Vzz = +11.0 at right angles to c and η = 0.79.", "Vzz at other sites: Mg −0.06, Ni +5.46.", "Spin–orbit coupling is left out, which can move the gradients at and beside Pt.", "The number of sites follows from the structure, which the repeat holds, so it isn't checked.", "In our repeats of about 150 crystals, VASP's gradients of over 10²¹ V/m² at Os to Hg differed in size from those of our DFT code by a median 19%, and were the larger four times in five."]}], "notes_on_the_results": {"notes": ["By Löwdin's projections in our DFT code, Pt's d orbitals hold 9.29 electrons, and dxy + dx²−y² − (dxz + dyz)/2 − dz² is −0.12, with z along the axis of Vzz. These counts move charge from anions to cations, so they compare only between sites with like neighbours, and to about 0.03 electron. A positive imbalance makes Vzz more positive, but uneven p orbitals, which aren't counted, often outweigh it.", "The gradient at Pt is what is left of large parts that cancel.", "The gradient at Ni is less sure than the known error says. In our repeats of gradients over 0.3 × 10²¹ V/m² that passed our other checks, our DFT code's and VASP's sizes differed by over a quarter at 17 of 48 sites of Ni, against 4% of the sites of most other elements.", "At Mg and Ni, a coarser mesh of k-points may change the gradient by up to a quarter, or by 0.04 × 10²¹ V/m² where it is small.", "Where the asymmetry is near 1, Vzz's sign and axis say little."]}, "run_times": {"this_property": ["Our DFT code, r²SCAN single point with electric field gradients (8 atoms, 3,630 k-points, spin-polarised): 71 s on 16 vCPUs (Intel Xeon).", "Our DFT code, r²SCAN single point with electric field gradients on a coarser k-mesh as a check (8 atoms, 1,664 k-points, spin-polarised): 79 s on 4 vCPUs (Intel Xeon).", "Our DFT code, r²SCAN single point (8 atoms, 784 k-points, spin-polarised): 6.9 min on 4 vCPUs (Intel Xeon).", "Together these used 52 vCPU-minutes."]}}